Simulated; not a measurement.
{"formula": "Ba2Pd3PtAs4", "space_group": "P-4m2", "property": "orbital make-up of the electronic states", "method": {"name": "r²SCAN, with Löwdin's projections of the states", "program": "our DFT code", "known_error": "In our tests on 61 crystals, our DFT code and VASP agreed within 0.05 eV on a centre and 1 point on a share nine times in ten, but another choice of orbitals often changes a share by 10 to 60% of itself, and typically moves a centre by 0.1 eV, or by 0.3 for an early metal's d and 0.7 for a metal's p."}, "notes": ["Our DFT code projects the states on free atoms' orbitals, made orthogonal by Löwdin's method, and our own script averages over energy, so counts and shares are approximate.", "A shell's centre is the mean energy of the middle 80% of its filled states, over all its element's atoms, and its marks are the means around their 10% and 90% points. Its count includes its share of the bonds, so a formally empty shell has one too.", "Energies are from the Fermi level, and states are counted down to −12 eV, or −17 for Ba 5p, As 4s and As 4p. A shell may have gaps between its marks, so its centre is a mean and needn't be a level. Weight in a distant band can pull a mark far out, and the centre too.", "Densities of states are of both spins, and are converged to about 5%, except beside narrow peaks and in dips. Those at the Fermi level are averaged over about 0.1 eV, so beside a steep edge they take in its tail.", "The rest of the states lies in shells that aren't named, such as most elements' outer s, or in no orbital, as between the atoms. Most metals' empty p shells aren't projected on, so their neighbours' counts and shares take in part of that weight.", "The empty d shell of Ba is projected on for the shares, and not for the counts.", "The d shell of Ba is wide enough to take in part of the neighbours' states, so its weight at the Fermi level can be too high.", "These states are calculated without spin–orbit coupling, which would split Ba 5p and Pt 5d."], "structure": {"cell": {"a": 4.562, "c": 10.177}, "sites": [["Ba", "2g", 0, 0.5, 0.2526], ["Pd", "1a", 0, 0, 0], ["Pd", "2g", 0, 0.5, 0.6156], ["Pt", "1b", 0.5, 0.5, 0], ["As", "1c", 0.5, 0.5, 0.5], ["As", "1d", 0, 0, 0.5], ["As", "2g", 0, 0.5, 0.8783]], "relaxed_in": "r²SCAN", "starting_structure": "a calculated one from the Alexandria database"}, "values": {"filled_shells": {"Ba 5p": {"electrons_per_atom": 6.0, "centre_eV": -13.22, "lower_mark_eV": -13.6, "upper_mark_eV": -11.5}, "Pd 4d": {"electrons_per_atom": 9.3, "centre_eV": -3.25, "lower_mark_eV": -4.9, "upper_mark_eV": -1.5}, "Pt 5d": {"electrons_per_atom": 9.1, "centre_eV": -3.27, "lower_mark_eV": -5.0, "upper_mark_eV": -1.2}, "As 4s": {"electrons_per_atom": 1.7, "centre_eV": -11.13, "lower_mark_eV": -12.8, "upper_mark_eV": -5.3}, "As 4p": {"electrons_per_atom": 3.8, "centre_eV": -3.46, "lower_mark_eV": -5.8, "upper_mark_eV": -0.6}}, "states_at_the_fermi_level_per_eV_per_atom": 0.56, "mean_states_per_eV_per_atom_in_ranges_from_the_fermi_level": {"−1.5 to 0 eV": 0.58, "−0.3 to 0 eV": 0.56, "0 to 0.3 eV": 0.5, "0 to 1.5 eV": 0.37}, "shares_at_the_fermi_level_percent": {"As 4p": 43, "Pd 4d": 21, "Ba 5d": 16, "Pt 5d": 11, "As 4s": 3, "the rest": 6}, "states_at_the_fermi_level_per_eV_per_atom_of_its_element": {"Ba 5d": 0.44, "Pd 4d": 0.39, "Pt 5d": 0.6, "As 4s": 0.048, "As 4p": 0.59}}, "ground_state": {"method": "r²SCAN", "program": "our DFT code", "energy_above_hull_meV_per_atom": 48, "magnetic_order": "none"}, "notes_on_the_results": {"notes": ["Within 1.5 eV of the Fermi level the density of states, per eV and atom and averaged over about 0.1 eV, is highest (0.73) at −1.05 eV. Within 1.5 eV of the Fermi level it is lowest (0.22) at the upper end of that range."]}, "run_times": {"this_property": ["Our DFT code, r²SCAN single point with density of states, 2 runs (10 atoms, 256 k-points, 1,575-point k-mesh for the density of states): 40 to 41 s each on 16 vCPUs (AMD EPYC).", "Of these, the runs added for the analysis of the shells (methods run: r²SCAN) used 11 vCPU-minutes.", "Of these, the runs added for the analysis of the Fermi level (methods run: r²SCAN) used 11 vCPU-minutes.", "A calculation may also rest on runs that weren't added for it."]}}